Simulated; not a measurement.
{"series": "Permittivity and gap: perovskite AZrO₃ with 1 Cd for A in 8 formula units, stress-free", "what_changes": "A", "about": "These values are gathered from the members' own records, and the series may have further members that aren't given here. A pair of members is compared in the methods that have both. The methods disagree on it if two put it in opposite orders, each by more than any stated margin, and it's otherwise too close to tell if one is within that margin. Signs are counted likewise. A percentage is null where the mean size is within the margin. Agreement between methods doesn't show that they're right.", "quantities": [{"quantity": "1000 over the mean static permittivity", "methods_and_checks": ["DFT in VASP at 0 K, in small ordered cells, from structures that the learned potential PET-MAD proposed. Each functional has its own relaxations. A ferroelectric cell's permittivity is that of one frozen domain. So a dopant or strain that makes it more polar can lower it here, and yet raise it at room temperature, by bringing the Curie point nearer. No such permittivity has a check against measurements. Of the checks against measurements that bear on such cells, r²SCAN+rVV10 passed 2 and missed 1, as the members' records say. It missed the check of changes with doping and alloying. A doped cell is one arrangement in one shape of cell, either of which can decide the sign of a change."], "members": [{"member": "Ba", "note": "By formal charges, its ions' shifts give a polarisation in µC/cm² of 9.5 in r²SCAN+rVV10, 10.4 in PBEsol and 10.5 in the LDA. Its own record lists a doubt.", "r²SCAN+rVV10": 26.5, "PBEsol": 24.0, "LDA": 26.6}, {"member": "Sr", "note": "By formal charges, its ions' shifts give a polarisation in µC/cm² of 2.3 in r²SCAN+rVV10, 2.8 in PBEsol and 2.8 in the LDA. Its own record lists a doubt.", "r²SCAN+rVV10": 28.1, "PBEsol": 26.3, "LDA": 30.4}], "agreement": {"margin": 0.4, "all methods": {"on_each_member's_sign": {"agree": 2, "disagree": 0}, "on_each_pair's_order": {"agree": 1, "disagree": 0}}, "PBEsol against r²SCAN+rVV10": {"on_each_member's_sign": {"agree": 2, "disagree": 0}, "on_each_pair's_order": {"agree": 1, "disagree": 0}, "mean_difference": -2.15, "mean_absolute_difference_as_percent_of_the_mean_size": 7.9, "mean_absolute_difference_in_changes_between_members_as_percent_of_their_mean_size": 43.7}, "LDA against r²SCAN+rVV10": {"on_each_member's_sign": {"agree": 2, "disagree": 0}, "on_each_pair's_order": {"agree": 1, "disagree": 0}, "mean_difference": 1.2, "mean_absolute_difference_as_percent_of_the_mean_size": 4.4, "mean_absolute_difference_in_changes_between_members_as_percent_of_their_mean_size": 137.5}}}, {"quantity": "the permittivity between fields of ±1 MV/cm along the most polarisable axis", "methods_and_checks": ["DFT in VASP at 0 K, in small ordered cells, from structures that the learned potential PET-MAD proposed. Each functional has its own relaxations. For such cells it has no check against measurements. A doped cell is one arrangement in one shape of cell, either of which can decide the sign of a change."], "members": [{"member": "Ba", "note": "Its own record lists a doubt.", "r²SCAN+rVV10": 39.4, "PBEsol": 43.7, "LDA": 38.8}, {"member": "Sr", "note": "Its own record lists a doubt.", "r²SCAN+rVV10": 36.6, "PBEsol": 39.0, "LDA": 33.6}], "agreement": {"margin": 1.2, "all methods": {"on_each_member's_sign": {"agree": 2, "disagree": 0}, "on_each_pair's_order": {"agree": 1, "disagree": 0}}, "PBEsol against r²SCAN+rVV10": {"on_each_member's_sign": {"agree": 2, "disagree": 0}, "on_each_pair's_order": {"agree": 1, "disagree": 0}, "mean_difference": 3.35, "mean_absolute_difference_as_percent_of_the_mean_size": 8.8, "mean_absolute_difference_in_changes_between_members_as_percent_of_their_mean_size": 67.9}, "LDA against r²SCAN+rVV10": {"on_each_member's_sign": {"agree": 2, "disagree": 0}, "on_each_pair's_order": {"agree": 1, "disagree": 0}, "mean_difference": -1.8, "mean_absolute_difference_as_percent_of_the_mean_size": 4.7, "mean_absolute_difference_in_changes_between_members_as_percent_of_their_mean_size": 85.7}}}, {"quantity": "the gap, in eV", "methods_and_checks": ["DFT in VASP at 0 K, in small ordered cells, from structures that the learned potential PET-MAD proposed. Each functional has its own relaxations, but for the hybrids and any G₀W₀, which are on the r²SCAN+rVV10 structures. Of the checks against measurements that bear on such cells, HSE06 passed 1 and missed none, as the members' records say. A doped cell is one arrangement in one shape of cell, either of which can decide the sign of a change."], "members": [{"member": "Ba", "note": "Its own record lists a doubt.", "r²SCAN+rVV10": 3.57, "PBEsol": 3.21, "LDA": 3.32, "HSE06": 4.66, "dielectric-dependent hybrid": 4.94}, {"member": "Sr", "note": "Its own record lists a doubt.", "r²SCAN+rVV10": 4.24, "PBEsol": 3.7, "LDA": 3.75, "HSE06": 5.29, "dielectric-dependent hybrid": 5.67}], "agreement": {"margin": 0.02, "all methods": {"on_each_member's_sign": {"agree": 2, "disagree": 0}, "on_each_pair's_order": {"agree": 1, "disagree": 0}}, "PBEsol against r²SCAN+rVV10": {"on_each_member's_sign": {"agree": 2, "disagree": 0}, "on_each_pair's_order": {"agree": 1, "disagree": 0}, "mean_difference": -0.45, "mean_absolute_difference_as_percent_of_the_mean_size": 11.5, "mean_absolute_difference_in_changes_between_members_as_percent_of_their_mean_size": 26.9}, "LDA against r²SCAN+rVV10": {"on_each_member's_sign": {"agree": 2, "disagree": 0}, "on_each_pair's_order": {"agree": 1, "disagree": 0}, "mean_difference": -0.37, "mean_absolute_difference_as_percent_of_the_mean_size": 9.5, "mean_absolute_difference_in_changes_between_members_as_percent_of_their_mean_size": 35.8}, "HSE06 against r²SCAN+rVV10": {"on_each_member's_sign": {"agree": 2, "disagree": 0}, "on_each_pair's_order": {"agree": 1, "disagree": 0}, "mean_difference": 1.07, "mean_absolute_difference_as_percent_of_the_mean_size": 27.4, "mean_absolute_difference_in_changes_between_members_as_percent_of_their_mean_size": 6.0}, "dielectric-dependent hybrid against r²SCAN+rVV10": {"on_each_member's_sign": {"agree": 2, "disagree": 0}, "on_each_pair's_order": {"agree": 1, "disagree": 0}, "mean_difference": 1.4, "mean_absolute_difference_as_percent_of_the_mean_size": 35.9, "mean_absolute_difference_in_changes_between_members_as_percent_of_their_mean_size": 9.0}}}]}